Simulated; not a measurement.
{"formula": "Li7TaO6", "space_group": "R3", "property": "point defect", "of": {"defect": "Mg on Li's site", "site": ["Li", "3a", 0, 0, 0]}, "method": {"name": "r²SCAN supercell at one k-point, searched from several starting structures in PBEsol, corrected for its size, and set against HSE06's band edges", "program": "VASP 6.6.1, with our DFT code for the band edges and the permittivity, and pydefect 0.10.1 for the correction", "known_error": "Twenty donors' levels were 0.15 eV from measured ones on average, but the seven deeper than 0.1 eV were 0.4 off and the worst 1.4; formation energies were 0.5 eV off for Schottky and Frenkel pairs, nearly all in halides, and a like calculation of neutral oxygen vacancies was 0.8 eV off."}, "notes": ["Only the nearest neighbours are listed, so longer bonds may be left out. In such a compound of Ta, HSE06's gap may be too wide as well as too narrow, and the levels' depths err with it. The edges' error also passes into the formation energies of charged states, and of those with a shallow or localised carrier.", "The remaining notes are on the crystal's structure and ground state.", "In a wide-gap oxide of Ti, V, Nb, Ta, Mo or W, the gap in r²SCAN is typically 0 to 15% below the measured edge of absorption, by our tests."], "caution": "Some of these results are doubtful; see the notes after them.", "structure": {"cell": {"a": 5.516, "c": 14.574}, "sites": [["Li", "3a", 0, 0, 0], ["Li", "9b", 0.0059, 0.3893, 0.4619], ["Li", "9b", 0.0163, 0.7291, 0.564], ["Ta", "3a", 0, 0, 0.3475], ["O", "9b", 0.0487, 0.6766, 0.0949], ["O", "9b", 0.0555, 0.3539, 0.932]], "relaxed_in": "r²SCAN", "starting_structure": "a calculated one from the Materials Project"}, "values": {"host_band_gap_eV": 6.1, "stable_charges": [1, 0], "further_charges_may_be_stable": true, "transition_levels": [{"charges": "+1/0", "above_valence_band_eV": 4.69, "below_conduction_band_eV": 1.41, "kind": "electron localised at the defect"}], "formation_energy_with_fermi_level_at_valence_band_top_eV": {"+1": -3.63, "0": 1.06}, "formation_energy_with_fermi_level_in_mid_gap_eV": -0.58, "growth_for_these_energies": {"favours_the_defect": "most", "chemical_potentials_from_elements_at_0_K_eV": {"Mg": -0.76, "Li": -0.38}, "in_equilibrium_with": ["the phases into which the crystal would decompose, in its place", "elemental Ta", "solid Li₂O from the Materials Project", "solid MgO from the Materials Project"]}, "unpaired_electrons": {"+1": 0, "0": 1}, "capture_of_a_carrier": {"charge_before": 0, "captures": "hole", "zero_phonon_line_eV": 4.69, "relaxation_energy_eV": 1.15, "mean_phonon_energy_meV": 85, "huang_rhys_factor": 13.5, "classical_barrier_to_nonradiative_capture_eV": 2.73, "emission_peak_if_radiative_eV": 3.54, "emission_width_at_300_K_eV": 0.76}}, "ground_state": {"method": "r²SCAN", "program": "our DFT code", "energy_above_hull_meV_per_atom": 35, "magnetic_order": "none"}, "notes_on_the_results": {"notes": ["Charges from +1 to −1 were calculated, in a supercell of 84 atoms whose images lie 9.7 Å apart. There, at one mean-value k-point, away from Γ, VASP relaxed ten defect structures with PBEsol, and then, with r²SCAN, the best at each charge that the defect held. A relaxation stops, often at its first step in the second functional, once it is predicted to gain under 4 meV more in the first or 8 meV in the second, and that gain is counted. One that runs out of steps may have up to 50 meV left. The size correction (after Kumagai and Oba) uses a static permittivity of 11.4 to 14.2 by axis. Of three sites it is on the one that is lowest at a charge of +1, by 0.54 and 0.62 eV in PBEsol. Its other charges were started only there, and on another site its levels may differ.", "Aligned by the mean electrostatic potential, HSE06's valence-band top lies 0.77 eV below r²SCAN's, and its conduction-band bottom 0.32 eV above r²SCAN's, whose gap is 5.01 eV with the supercell's settings. These values leave out spin–orbit coupling, which narrows the ground state's gap by 0.05 eV. Unless it is said below, a deep level stays put while those edges move, so its depth changes by that edge's shift.", "At the level (+1/0) the electron is localised on a single Ta (one with 6 O neighbours). Its energy is taken from the orbital that it fills, in the distorted cell with that orbital empty, since r²SCAN would spread it out, and moves with the conduction-band bottom from r²SCAN to HSE06. It isn't known whether the defect can turn negative, since no starting structure put a second electron into the first one's distortion.", "At a charge of +1, it has 6 O at 2.09 to 2.19 Å and 3 Li at 2.61 Å, where Li had 6 O at 2.07 to 2.38 Å and 3 Li at 2.45 Å. At a charge of 0 the defect has the localised electron. 76% of its orbital is on one Ta. The Ta's 6 bonds to O, of 1.96 to 2.07 Å, lengthen by between 0.01 and 0.13 Å.", "These energies put the crystal 35 meV per atom above its competing phases of other formulas, so it is taken as level with them, which narrows the chemical potentials' range or fixes them.", "At a charge of 0 the defect can capture a hole from the valence-band top, which frees 4.69 eV. The atoms then move, by 1.4 amu^½ Å in mass-weighted distance, and give 1.15 eV to phonons, so the emission peaks at 3.54 eV. Of that relaxation, 0.45 eV is the correction for the cell's size, mostly for the ions' polarisation beyond it. The motion and its forces are only those within the cell. By the forces that set off that motion, the phonons' mean energy is 85 meV, and so the Huang–Rhys factor is 13. That makes the band 0.74 eV wide at half its height in the cold, and 0.76 eV at 300 K. The two states' parabolas cross 2.7 eV up, which is the classical barrier to capture without light. Any error in HSE06's gap passes into these energies. Stiff modes rule the phonons' mean energy, so the Huang–Rhys factor is a lower bound. The hole is taken from its band's edge, though by this method it first traps itself in this crystal, by 0.92 eV, which would lower the zero-phonon line by as much. In our tests in GaN, this method's emission peaks were 0.15 to 0.9 eV too low.", "At a charge of −1 the extra electrons spread widely from each of the search's usual starting structures that settled in PBEsol, whose conduction band lies too low. A DX centre isn't ruled out.", "By this method an electron also traps itself in the perfect crystal, by 0.88 eV, so no more than the rest of its depth binds it to the defect.", "O₂ is taken as no richer than at 1000 K and 1 bar, and all else is at 0 K. With the Fermi level less than 3.63 eV above the valence-band top its energy is below zero, so it would form until it had pushed the Fermi level back."]}, "run_times": {"this_property": ["Our DFT code, HSE06 single point with band energies (14 atoms, 50 k-points, bands at 4 k-points): 29 s on 16 vCPUs (AMD EPYC).", "Our DFT code, r²SCAN single point with band energies (14 atoms, 196 k-points, bands at 4 k-points): 10 s on 4 vCPUs (AMD EPYC).", "Our DFT code, r²SCAN DFPT Γ-point phonons, permittivity and Born charges with their ground state (14 atoms, 4×4×4 k-mesh, further k-points of its own for the field's response): 13 s on 16 vCPUs (AMD EPYC).", "pydefect, finite-size charge corrections, 15 runs: 2 to 3 s each on 4 vCPUs, summing to 32 s.", "Its runs, timed or not, include those on the perfect crystal, and any on an element, but not those behind its hull of competing phases."]}}